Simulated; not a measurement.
{"formula": "Co2MnSn", "space_group": "Fm-3m", "property": "pair of antisites", "of": {"defect": "Co and Mn on each other's sites", "charge": 0}, "method": {"name": "r²SCAN supercell, relaxed in a fixed cell", "program": "dft", "known_error": "It wasn't checked against measurement; in seven tests a larger cell changed it by up to 0.34 eV, and may change it by more where the two atoms aren't neighbours or leave their sites."}, "notes": ["Two nearby atoms of unlike elements, from among Co, Mn and Sn, were exchanged in a ferromagnetic supercell of 64 atoms that repeats every 10.3 Å, and all atoms were relaxed in the fixed cell.", "The values leave out spin–orbit coupling.", "The remaining notes are on the crystal's structure and ground state.", "A non-collinear magnetic order, of which none was calculated, may be lower.", "r²SCAN can give a metal moments that are too large, or that the real one lacks, and can choose the wrong order."], "values": {"energy_to_exchange_two_nearby_atoms_eV": 0.79}, "structure": {"cell": {"a": 5.951}, "sites": [["Co", "8c", 0.25, 0.25, 0.25], ["Mn", "4a", 0, 0, 0], ["Sn", "4b", 0.5, 0.5, 0.5]], "relaxed_in": "r²SCAN", "starting_structure": "a measured one from the Crystallography Open Database"}, "ground_state": {"method": "r²SCAN", "program": "dft", "energy_above_hull_meV_per_atom": 0, "magnetic_order": "ferromagnetic"}, "notes_on_the_results": {"notes": ["The cheapest pair is Co–Mn (2.58 Å), whose exchange takes 0.79 eV.", "The mean distance to the atoms that were nearest to each site goes from 2.58 to 2.66 Å with Mn on Co's site (3 Mn, 1 Co and 4 Sn) and from 2.58 to 2.51 Å with Co on Mn's site (1 Mn and 7 Co, which end at 2.39 to 2.66 Å).", "The exchanged atoms' moments: Mn −3.5 μB, against +3.4 on its own site; Co +2.2 μB, against +1.1 on its own site. Each is counted in a sphere whose size follows the atom's shortest bond, so part of a change can come from that. It changes the crystal's net moment by −2.30 μB.", "A learned potential (PET-OMat) gave DFT its first guesses, and found no other low minimum by pushing the atoms around this pair, leaving aside any in which it goes back. Also relaxed: Mn–Sn (2.98 Å), 0.47 eV higher. A further pair was relaxed only with that potential, which puts Co–Sn (2.58 Å) higher, though it can misrank them."]}, "run_times": {"this_property": ["The learned potential PET-OMat, relaxations of a supercell with an antisite pair (64 atoms, 3 defect positions): 15 s on 16 vCPUs (Intel Xeon).", "r²SCAN relaxation in a fixed cell, 4 runs (64 atoms, 3×3×3 k-mesh, spin-polarised): from 13 min (3 steps) to 23 min (4 steps) on 16 vCPUs, summing to 77 min.", "r²SCAN single point, 4 runs (64 atoms, spin-polarised): from 4.6 min (3×3×3 k-mesh) to 82 min (6×6×6 k-mesh) on 16 vCPUs, summing to 1.7 h.", "r²SCAN single point, 2 runs (4 atoms, spin-polarised): 11 s (432 k-points) and 44 s (3,456 k-points) on 4 vCPUs (Intel Xeon).", "Together these used 48 vCPU-hours.", "Its runs, timed or not, include those on the perfect crystal."]}}